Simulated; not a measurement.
{"formula": "Mn5Si3", "space_group": "P6_3/mcm", "property": "relaxed structure and ground state", "method": {"name": "optB86b-vdW", "program": "VASP 6.6.1", "in_general": "The crystal is relaxed with density functional theory in VASP, a plane-wave PAW code, using optB86b-vdW, a nonlocal van der Waals functional, with spin. DFT starts from a learned potential's guess (PET-MAD or PET-OMat) where that lies near the starting structure, and from the starting structure too where the guess goes far. A few collinear magnetic orders are tried wherever a moment survives, and the relaxation keeps the starting symmetry unless such an order lowers it. All this is at 0 K, for perfectly ordered crystals, without zero-point energy, spin–orbit coupling or a Hubbard U. VASP gives the energies, forces and stresses, and our own optimiser moves the atoms and the cell, with the stress corrected for the finite cutoff.", "caveats": ["This functional's exchange is a GGA's, which makes a magnetic insulator's gap far too narrow, or closes it. In our test rev-vdW-DF2 gave NiCl₂ 1.0 eV, where HSE06 gave 4.2."]}, "notes": ["This functional's exchange is a GGA's, which makes a magnetic insulator's gap far too narrow, or closes it. In our test rev-vdW-DF2 gave NiCl₂ 1.0 eV, where HSE06 gave 4.2."], "structure": {"cell": {"a": 6.742, "c": 4.604}, "sites": [["Mn", "4d", "1/3", "2/3", 0], ["Mn", "6g", 0.2335, 0, 0.25], ["Si", "6g", 0.6033, 0, 0.25]], "relaxed_in": "optB86b-vdW", "starting_structure": "a measured one from the Crystallography Open Database", "before_relaxation": {"space_group": "P6_3/mcm", "cell": {"a": 6.91, "c": 4.814}, "sites": [["Mn", "4d", "1/3", "2/3", 0], ["Mn", "6g", 0.2358, 0, 0.25], ["Si", "6g", 0.5992, 0, 0.25]]}}, "values": {"volume_Å3_per_atom": 11.33, "density_g_per_cm3": 6.58, "formation_energy_eV_per_atom": -0.343, "band_gap_eV": 0.0, "magnetic_order": "ferrimagnetic", "net_spin_moment_μB_per_formula_unit": 1.39, "largest_atomic_spin_moment_μB": 2.44}, "measured": ["Measured at an unlisted temperature: a = 6.910 Å and c = 4.814 Å (Acta Chemica Scandinavica, 1960; COD 9016260). The relaxed volume is 9.0% smaller. In the measured cell, the relaxed fractional coordinates put every atom within 0.03 Å of its measured place."], "notes_on_the_results": {"notes": ["Relaxed Mn₅Si₃: space group P6_3/mcm, 16 atoms in the primitive cell, 11.33 Å³ per atom, 6.58 g/cm³", "Neighbours: Mn1 has 8 Mn (2 at 2.30 and 6 at 2.89 Å) and 6 Si at 2.37 Å. Mn2 has 5 Si (2 at 2.33, 1 at 2.49 and 2 at 2.55 Å) and 10 Mn (2 at 2.73, 4 at 2.79 and 4 at 2.89 Å). Si has 9 Mn at 2.33 to 2.55 Å and 2 Si at 2.69 Å.", "Formation energy: −0.343 eV per atom, from antiferromagnetic γ-Mn (space group I4/mmm, not its usual form) and Si (space group Fd-3m).", "Magnetism: ferrimagnetic, with a net moment of 1.39 μB per formula unit (μ₀M = 0.178 T). Spins are opposed in 2/3 of the Mn2–Mn2 pairs at 2.73 Å and in 2/3 at 2.79 Å. The moments within atomic spheres, whose radii are about 0.4 of each atom's shortest bond and so grow with it, are Mn1 0.23; Mn2 2.44 and −0.76 μB.", "This is the lowest state found from 19 collinear starts. On the structure relaxed from parallel spins, rougher runs with fewer k-points give the states these energies in meV per magnetic atom, by the share of pairs that are opposed: 2/3 of Mn2–Mn2 at 2.74 Å and 2/3 at 2.77 Å (1.0 to 1.4 μB on only 3/5 of the Mn), −18.2; 2/3 of Mn2–Mn2 at 2.74 Å and half at 2.77 Å (0.9 to 1.1 μB on only 3/5 of the Mn), −6.9; none of Mn2–Mn2 at 2.74 Å and all at 2.77 Å (0.7 μB on only 3/5 of the Mn), −2.7; no moments, 0. With each relaxed and with the full k-points, the best other state whose large spins aren't parallel (2/3 of Mn2–Mn2 at 2.74 Å, half at 2.77 Å and 1/6 of Mn1–Mn2 at 2.85 Å) lies 14.2 meV per magnetic atom higher. The list leaves out further states, from −0.5 up. The atoms that count as magnetic here are 3/5 of the Mn.", "This order strains the crystal by up to 0.8% and shifts atoms by up to 0.09 Å, which is averaged out in the structure above.", "Band gap (optB86b-vdW): none, so it is a metal. The density of states at the Fermi level, averaged over about 0.1 eV, is 0.98 per eV per atom. Its spin polarisation is 3%, in favour of the minority spin."]}, "run_times": {"this_calculation": ["VASP, optB86b-vdW single point, 27 runs: from 55 s (16 atoms, 175 k-points, light settings) to 82 min (32 atoms, 180 k-points, spin-polarised) on 32 vCPUs, summing to 5.7 h.", "The learned potential PET-OMat, finite-difference Hessian to precondition DFT's relaxation, 8 runs: from 8 s (16 atoms) to 23 s (32 atoms) on 4 vCPUs, summing to 1.9 min.", "VASP, optB86b-vdW relaxation, 9 runs: from 4.6 min (16 atoms, 120 k-points, 3 steps) to 2.5 h (16 atoms, 175 k-points, spin-polarised, 25 steps) on 32 vCPUs, summing to 11 h.", "VASP, optB86b-vdW single point with band energies (16 atoms, 240 k-points, bands at 137 k-points, spin-polarised): 9.9 min on 32 vCPUs (AMD EPYC).", "Together these used 543 vCPU-hours."]}}